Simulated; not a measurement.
{"formula": "MnPd6Zn5", "space_group": "Cmmm", "property": "magnetic moments under pressure", "method": {"name": "r²SCAN, from cells of slightly less and more volume with the shape and atoms relaxed, at 0 K", "program": "dft", "known_error": "In our tests of r²SCAN on three strongly magnetic metals, the net moment's fall with pressure was within 12% of the measured one in two of them, but three times too small in YFe₂, and in 29 crystals whose d ln m/d ln V was 1 or more, another meta-GGA found no magnetic order in half, and typically differed by a factor of two in the rest."}, "notes": ["The remaining notes are on the crystal's structure and ground state.", "r²SCAN can give a metal moments that are too large, or that the real one lacks, and can choose the wrong order."], "values": {"log_moment_slope_with_log_volume": 0.21, "hydrostatic_bulk_modulus_GPa": 156}, "structure": {"cell": {"a": 4.09, "b": 12.263, "c": 6.742}, "sites": [["Mn", "2a", 0, 0, 0], ["Pd", "4l", 0, 0.5, 0.255], ["Pd", "8n", 0, 0.168, 0.2521], ["Zn", "2d", 0, 0, 0.5], ["Zn", "4i", 0, 0.3347, 0], ["Zn", "4j", 0, 0.3341, 0.5]], "relaxed_in": "r²SCAN", "starting_structure": "a calculated one from the Alexandria database"}, "ground_state": {"method": "r²SCAN", "program": "dft", "energy_above_hull_meV_per_atom": 7, "magnetic_order": "antiferromagnetic"}, "notes_on_the_results": {"notes": ["With 2% less and more volume (steps of 0.02 in ln V), and the shape and atoms relaxed, in the same magnetic order, the pressure changes by +3.29 and −2.96 GPa, which is a bulk modulus of 156 GPa. Each 1% of volume changes a by 0.31%, b by 0.30% and c by 0.39%.", "The integral of the spin density's size, which is 0.42 μB per atom, changes by −0.43% when squeezed and by +0.41% when stretched, so d ln m/d ln V is 0.21."]}, "run_times": {"this_property": ["r²SCAN relaxation in a fixed cell, 8 runs (24 atoms, 288 k-points, spin-polarised): from 27 s (1 step) to 2.1 min (3 steps) on 16 vCPUs, summing to 7.0 min."]}}